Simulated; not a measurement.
{"formula": "TiF3", "space_group": "Cmmm", "property": "magnetic ground state among collinear orders", "method": {"name": "r²SCAN+U (U = 1.4 eV on Ti)", "program": "dft", "known_error": "On oxides and halides with a U in our tests, it told rightly whether a magnet has a net moment or is an antiferromagnet in 158 of 184, missed measured ordered moments by 0.3 μB on average, and gave an order to 10 of 11 that really have none. Its competing phases and elements may have used any of our builds. Put on one zero, their energies agreed within 0.13 meV per atom in nine of ten, but about one magnetic run in fifty ended in another state."}, "notes": ["The moments are spins alone, and a site's is that within a sphere whose radius is about 0.4 of its atom's shortest bond.", "In our tests on five chlorides and bromides, the gap in r²SCAN with a U was up to 1.5 eV too narrow. We have tested no fluoride, whose gap may be several eV too narrow.", "A U can give moments to a compound with one d electron that really has none, as it does the metal SrVO₃, and VO₂, whose ions really pair.", "With a U, an order of the d orbitals can distort a crystal far more than it really does."], "caution": "Some of these results are doubtful; see the notes after them.", "structure": {"cell": {"a": 5.421, "b": 5.709, "c": 3.971}, "sites": [["Ti", "2a", 0, 0, 0], ["F", "2d", 0, 0, 0.5], ["F", "4e", 0.25, 0.25, 0]], "relaxed_in": "r²SCAN+U (U = 1.4 eV on Ti)", "starting_structure": "a calculated one from the Alexandria database"}, "values": {"magnetic_order": "antiferromagnetic", "kind_of_order_is_decided_in_this_method": true, "net_moment_μB_per_formula_unit": 0.0, "site_moments_μB": {"Ti": [0.72, -0.72]}, "list_of_orders": [{"order": "spins opposed in all of the Ti–Ti pairs at 3.95 Å and none at 5.46 Å", "energy_meV_per_magnetic_atom": -13.5}, {"order": "the ground state's order (spins opposed in 2/3 of the Ti–Ti pairs at 3.95 Å and 1/3 at 5.46 Å)", "energy_meV_per_magnetic_atom": -12.3}, {"order": "spins opposed in 5/6 of the Ti–Ti pairs at 3.95 Å and 1/3 at 5.46 Å", "energy_meV_per_magnetic_atom": -12.3}, {"order": "spins opposed in 2/3 of the Ti–Ti pairs at 3.95 Å and 2/3 at 5.46 Å", "energy_meV_per_magnetic_atom": -11.4}, {"order": "parallel spins", "energy_meV_per_magnetic_atom": 0}]}, "ground_state": {"method": "r²SCAN+U", "program": "dft", "energy_above_hull_meV_per_atom": 19}, "notes_on_the_results": {"notes": ["By their coarse meshes of k-points, the list's energies can be several meV off.", "The crystal's relaxation began in space group R-3m with 4 atoms in the primitive cell, and didn't keep that symmetry.", "The crystal lies 19 meV per atom above another structure of this formula, one from the Materials Project in space group C2/c.", "Spins are opposed in half of the Ti–Ti pairs at 3.94 Å and in all at 3.97 Å. The spins form (011) layers 1.6 Å apart, two up and two down. The pairs that F bridges at over 140° are Ti–F–Ti at 3.94 Å (180°), half opposed; and Ti–F–Ti at 3.97 Å (180°), all opposed.", "This is the lowest state found from 13 collinear starts. The list's distances and energies, per Ti, are from rougher runs with fewer k-points, on the structure to which parallel spins first relaxed. With the two compared states relaxed and with the full k-points, this state lies 15.8 meV per Ti below parallel spins. The order that is lowest in the list ends 8.5 meV per Ti above this one. It seems to lack the change of structure that this one has. So that difference may be no coupling of the spins, and the pattern of the opposed spins is in doubt. The list leaves out further states, from −11.3 up.", "Parallel spins gain 6.2 meV per Ti by a distortion that changes the crystal's symmetry, to which an opposed order led, and the comparison allows for that.", "The electrons with a U may settle in several states, and this is the lowest that a search found in this cell. The orbitals with a U have less symmetry than the starting structure, and the atoms were free to follow."]}}